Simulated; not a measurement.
{"material": "amorphous Sb₃₁Ge₁₇Te₅₂", "family": "selector and phase-change alloys", "design": {"base": "Te", "second": "Ge", "second_percent": 17, "third": "Sb", "third_percent": 31, "fourth": null, "fourth_percent": 0}, "nominal_atomic_percent": {"Ge": 17.0, "Sb": 31.0, "Te": 52.0}, "method": "One cell of this glass, which learned potentials quenched from the melt and DFT then relaxed. One cell's values scatter about the glass's. The melts were cooled under a load, which was chosen to bring six trial glasses near their measured densities. So fast a quench leaves more disorder than a real glass has, and the composition may really crystallise or unmix. The cells were relaxed in r²SCAN+rVV10 at one k-point, without spin, first by VASP and then more tightly by our DFT code, which moved this cell's atoms by up to 0.23 Å. The density, the neighbours, the spectrum and HSE06's levels are our DFT code's, of the cells as it left them. The moduli, the formation energy and any dielectric constant are VASP's, of the cells as VASP had left them. A cell counts as relaxed if no force is over 0.15 eV/Å. A learned potential proposes how the ions follow a strain or a field, and directions in which it slides are pinned. That can leave one cell's modulus a fifth too high. The moduli are Voigt's averages, an upper bound. Neighbours are counted within 0.4 Å of the sum of their covalent radii but not across four-membered rings, and their means are over the atoms. The mean bond length averages each kind of bond's median. The formation energy is from the elements' crystals and molecules, whose runs had their own cutoff and k-meshes, with no correction. The electrons' responses are plain r²SCAN's. The spectrum is our DFT code's, of independent electrons on a 2×2×2 mesh, with the empty bands raised by HSE06's shift. Tauc's line is fitted where α is 100,000 to 400,000 per cm. The index is at 1550 nm, from that spectrum alone. The index leaves out the defects' absorption, below the Tauc gap or under 0.25 eV in r²SCAN. A nearly gapless cell's index can be a fifth from the others'. The gap between a cell's HSE06 levels is left out where its gap at Γ in r²SCAN+rVV10 is under 0.25 eV, as such a cell may have a lower state with spin.", "check_against_measurements": {"summary": "Against measurements on chalcogenide films and glasses, this method's mean error, and its root-mean-square error in a change, were: density 3% low and 4% (32 cases, and 1 with no value); Young's modulus 14% low and 20% (32 cases); index 7% high and 11% (18 cases); dielectric constant κ 4% high and 24% (8 cases, and 2 with no value); Tauc gap 22% low and 29% (27 cases). Over amorphous materials of all sorts, they were 1% high and 2% for 50 bond lengths, and 1% high and 13% for 53 coordination numbers. Between like materials the Tauc gap did no better than predicting no change. There were too few cases to judge dielectric constant κ. No formation energy or thermal conductivity was compared. The check didn't have our DFT code's relaxation, spectra and levels, so the errors with those are untested.", "properties": {"density": {"bar": "met", "least_change_taken_as_resolved": "10%"}, "Young's modulus": {"bar": "missed, with an error in a change of 20%, against a bar of 13% and 44% for predicting no change", "least_change_taken_as_resolved": "22%"}, "refractive index": {"bar": "missed, with an error in a change of 11%, against a bar of 3.5% and 22% for predicting no change", "least_change_taken_as_resolved": "13%"}, "mean bond length": {"bar": "missed, with an error in a change of 2.7% among films, against a bar of 2% and 22% for predicting no change", "least_change_taken_as_resolved": "4%"}, "mean coordination number": {"bar": "missed, with an error in a change of 13% (15% among films), against a bar of 10% and 69% for predicting no change", "least_change_taken_as_resolved": "17%"}}, "failed": {"Tauc gap, between like materials": "an error in a change of 29%, against a bar of 9% and 24% for predicting no change"}}, "atoms_in_the_cell": {"Ge": 17, "Sb": 32, "Te": 53}, "density_g_per_cm3": 5.82, "youngs_modulus_gpa": null, "mean_coordination": 2.863, "mean_bond_length_angstrom": 2.832, "formation_energy_ev_per_atom": 0.045, "refractive_index": 5.026, "tauc_gap_ev": 0.537, "bulk_modulus_gpa": null, "shear_modulus_gpa": null, "hse06_gap_between_levels_at_gamma_ev": null, "failures": ["It gave no response to a field. As VASP had left it, its gap in r²SCAN is under 0.25 eV, which is too narrow for a finite field."], "structure_from_the_learned_potential": {"cubic_cell_side_angstrom": 14.93, "positions_angstrom": {"Ge": [[3.072, 11.647, 6.951], [5.933, 3.741, 11.243], [0.278, 12.331, 3.234], [8.503, 9.53, 14.678], [5.55, 11.74, 0.592], [13.318, 10.157, 6.173], [10.971, 13.002, 0.816], [9.142, 11.378, 1.373], [13.328, 14.358, 5.608], [8.232, 0.235, 4.98], [6.471, 14.341, 6.651], [0.042, 7.475, 3.806], [11.583, 12.734, 8.966], [5.818, 7.733, 1.479], [2.546, 7.873, 1.01], [3.013, 9.86, 2.644], [10.349, 3.126, 6.982]], "Sb": [[8.789, 11.096, 6.095], [9.282, 10.067, 10.774], [2.032, 3.323, 2.649], [0.103, 7.116, 0.019], [11.51, 8.144, 1.669], [8.091, 4.618, 14.527], [5.379, 4.627, 4.89], [12.941, 4.997, 9.036], [3.083, 11.672, 13.164], [8.926, 6.259, 12.272], [14.561, 2.787, 12.318], [8.39, 7.045, 1.192], [9.339, 3.428, 3.257], [10.921, 1.826, 14.576], [0.872, 7.179, 11.004], [3.216, 6.687, 7.962], [0.663, 3.34, 6.12], [3.993, 5.818, 1.912], [13.148, 13.66, 12.811], [8.925, 3.889, 10.548], [4.797, 2.09, 14.283], [3.993, 14.696, 10.69], [11.709, 6.11, 13.043], [14.613, 6.1, 6.936], [14.681, 1.933, 3.698], [7.405, 8.511, 6.411], [3.619, 2.447, 7.674], [5.456, 9.43, 9.987], [7.793, 0.123, 0.494], [14.826, 0.17, 9.431], [9.666, 1.121, 8.701], [0.45, 11.19, 10.374]], "Te": [[7.067, 12.199, 8.184], [3.505, 11.519, 10.218], [12.775, 7.409, 10.655], [4.703, 12.977, 5.273], [1.275, 4.818, 9.329], [1.141, 14.578, 4.675], [11.087, 9.395, 14.067], [6.354, 2.107, 1.904], [2.248, 1.539, 0.537], [13.746, 1.452, 14.671], [2.523, 14.708, 8.193], [13.474, 12.353, 0.37], [8.004, 7.948, 9.143], [7.92, 2.772, 5.963], [10.292, 13.708, 13.306], [1.592, 14.021, 12.552], [7.645, 1.892, 12.338], [12.635, 12.047, 4.222], [0.808, 9.908, 12.935], [3.105, 6.297, 4.611], [12.538, 11.3, 11.151], [11.858, 0.432, 10.322], [0.568, 8.941, 8.579], [8.834, 12.924, 10.221], [8.588, 6.058, 3.891], [3.446, 2.457, 11.416], [5.575, 5.081, 7.717], [11.703, 3.507, 11.876], [5.994, 1.073, 8.708], [1.253, 4.969, 13.24], [11.742, 3.413, 4.792], [14.589, 5.206, 2.112], [4.415, 8.653, 14.275], [5.59, 9.619, 3.302], [5.278, 4.983, 13.667], [10.943, 10.131, 7.669], [9.792, 9.753, 3.312], [4.72, 9.291, 7.161], [7.177, 10.476, 12.6], [4.249, 1.965, 4.953], [10.321, 14.326, 6.538], [5.569, 13.981, 13.863], [10.864, 0.315, 2.201], [14.123, 9.335, 1.981], [12.642, 7.599, 5.186], [14.205, 12.84, 7.747], [7.29, 12.944, 2.443], [13.627, 2.014, 7.625], [4.026, 7.071, 10.693], [2.999, 12.199, 1.438], [1.571, 10.38, 4.875], [11.018, 4.381, 0.971], [10.255, 5.5, 8.092]]}}, "structure_relaxed_by_dft": {"cubic_cell_side_angstrom": 15.028, "positions_angstrom": {"Ge": [[3.146, 11.728, 6.861], [5.894, 3.96, 11.493], [0.289, 12.413, 3.262], [8.556, 9.573, 14.64], [5.783, 11.635, 0.691], [13.436, 10.169, 6.155], [11.174, 13.083, 0.839], [9.351, 11.396, 1.278], [13.46, 14.411, 5.733], [8.208, 0.253, 4.96], [6.475, 14.383, 6.676], [15.026, 7.518, 3.774], [11.717, 12.764, 9.088], [5.78, 7.785, 1.576], [2.468, 7.913, 1.06], [3.059, 9.967, 2.646], [10.618, 2.931, 6.906]], "Sb": [[8.926, 11.163, 6.213], [9.568, 9.682, 10.61], [2.147, 3.232, 2.786], [0.031, 7.034, 14.978], [11.68, 8.186, 1.702], [8.013, 4.655, 14.702], [5.385, 4.648, 4.972], [12.957, 4.965, 9.18], [3.198, 11.873, 13.218], [8.797, 6.362, 12.437], [14.48, 2.927, 12.335], [8.325, 7.105, 1.238], [9.377, 3.552, 3.281], [10.981, 1.854, 14.722], [0.811, 7.286, 11.103], [3.325, 6.865, 8.11], [0.606, 3.391, 6.197], [3.946, 5.881, 2.049], [13.212, 13.815, 12.883], [8.81, 4.042, 10.613], [4.835, 1.911, 14.534], [3.967, 14.898, 10.715], [11.634, 6.114, 13.106], [14.631, 6.102, 7.043], [14.781, 1.947, 3.765], [7.506, 8.588, 6.48], [3.589, 2.529, 7.83], [5.632, 9.578, 10.076], [7.95, 15.018, 0.379], [14.861, 0.275, 9.585], [9.613, 0.863, 8.705], [0.522, 11.313, 10.537]], "Te": [[7.164, 12.295, 8.293], [3.656, 11.696, 10.282], [12.784, 7.41, 10.724], [4.761, 13.052, 5.207], [1.274, 5.013, 9.356], [1.107, 14.689, 4.804], [11.194, 9.309, 14.155], [6.406, 1.876, 1.861], [2.303, 1.347, 0.763], [13.794, 1.543, 14.699], [2.443, 14.859, 8.246], [13.673, 12.487, 0.319], [8.047, 7.811, 9.169], [8.041, 2.741, 6.037], [10.388, 13.734, 13.445], [1.608, 14.168, 12.571], [7.504, 1.982, 12.417], [12.784, 12.116, 4.313], [0.941, 10.086, 13.091], [3.078, 6.328, 4.731], [12.697, 11.371, 11.268], [11.865, 0.374, 10.369], [0.624, 9.062, 8.764], [8.669, 13.554, 10.213], [8.457, 6.125, 3.953], [3.46, 2.683, 10.98], [5.565, 5.075, 7.815], [11.55, 3.518, 11.879], [5.957, 1.076, 8.709], [1.218, 4.929, 13.374], [11.826, 3.726, 4.641], [14.581, 5.325, 2.1], [4.424, 8.646, 14.434], [5.636, 9.725, 3.341], [5.081, 4.788, 14.04], [11.113, 10.163, 7.69], [9.971, 9.828, 3.286], [4.851, 9.431, 7.205], [7.605, 10.699, 12.388], [4.068, 2.034, 4.873], [10.308, 14.336, 6.442], [5.91, 13.782, 13.837], [11.048, 0.312, 2.221], [14.236, 9.428, 1.995], [12.685, 7.689, 5.162], [14.289, 12.952, 7.93], [7.517, 12.982, 2.424], [13.69, 2.034, 7.705], [4.082, 7.251, 10.83], [3.219, 12.33, 1.453], [1.602, 10.485, 4.879], [10.966, 4.454, 0.905], [10.345, 5.331, 8.128]]}}, "structure_as_vasp_had_left_it": {"cubic_cell_side_angstrom": 15.022, "positions_angstrom": {"Ge": [[3.11, 11.705, 6.908], [5.87, 3.938, 11.473], [0.283, 12.378, 3.253], [8.589, 9.576, 14.675], [5.748, 11.632, 0.722], [13.441, 10.204, 6.195], [11.175, 13.084, 0.843], [9.357, 11.399, 1.317], [13.525, 14.408, 5.753], [8.173, 0.277, 4.951], [6.467, 14.391, 6.693], [0.026, 7.52, 3.798], [11.767, 12.788, 9.041], [5.791, 7.805, 1.579], [2.466, 7.88, 1.072], [3.065, 9.936, 2.696], [10.639, 2.925, 6.914]], "Sb": [[8.875, 11.143, 6.206], [9.475, 9.89, 10.601], [2.063, 3.286, 2.72], [0.023, 6.986, 14.968], [11.719, 8.196, 1.69], [7.989, 4.653, 14.676], [5.421, 4.649, 4.916], [12.951, 4.983, 9.184], [3.135, 11.83, 13.242], [8.771, 6.372, 12.426], [14.423, 2.917, 12.246], [8.338, 7.114, 1.231], [9.382, 3.554, 3.274], [10.952, 1.839, 14.699], [0.839, 7.266, 11.083], [3.33, 6.837, 8.061], [0.609, 3.39, 6.18], [3.994, 5.852, 2.038], [13.214, 13.844, 12.89], [8.778, 4.071, 10.566], [4.799, 1.934, 14.488], [4.015, 14.896, 10.665], [11.614, 6.137, 13.096], [14.646, 6.12, 7.054], [14.746, 1.922, 3.766], [7.527, 8.535, 6.529], [3.563, 2.528, 7.713], [5.603, 9.523, 10.121], [7.91, 0.017, 0.359], [14.895, 0.274, 9.618], [9.608, 0.83, 8.669], [0.511, 11.286, 10.53]], "Te": [[7.141, 12.291, 8.295], [3.648, 11.656, 10.309], [12.774, 7.431, 10.721], [4.748, 13.022, 5.247], [1.279, 4.967, 9.34], [1.15, 14.675, 4.758], [11.217, 9.343, 14.136], [6.397, 1.96, 1.839], [2.254, 1.37, 0.713], [13.781, 1.55, 14.648], [2.462, 14.861, 8.212], [13.69, 12.509, 0.338], [8.098, 7.831, 9.236], [8.045, 2.757, 6.064], [10.35, 13.737, 13.459], [1.485, 14.081, 12.477], [7.517, 1.98, 12.413], [12.774, 12.135, 4.33], [0.914, 9.997, 13.082], [3.083, 6.316, 4.718], [12.688, 11.392, 11.255], [11.879, 0.387, 10.356], [0.63, 9.017, 8.721], [8.838, 13.416, 10.165], [8.446, 6.127, 3.96], [3.455, 2.627, 11.114], [5.606, 5.086, 7.765], [11.506, 3.536, 11.863], [5.957, 1.11, 8.726], [1.193, 4.914, 13.346], [11.834, 3.752, 4.641], [14.591, 5.271, 2.127], [4.412, 8.661, 14.43], [5.676, 9.736, 3.361], [5.084, 4.833, 14.005], [11.082, 10.179, 7.703], [10.018, 9.825, 3.312], [4.87, 9.406, 7.246], [7.515, 10.694, 12.489], [4.106, 2.009, 4.888], [10.314, 14.334, 6.388], [5.829, 13.813, 13.848], [11.058, 0.325, 2.218], [14.282, 9.43, 1.99], [12.698, 7.707, 5.182], [14.389, 12.912, 7.924], [7.51, 13.0, 2.428], [13.709, 2.04, 7.727], [4.05, 7.171, 10.811], [3.186, 12.315, 1.495], [1.568, 10.466, 4.929], [10.96, 4.446, 0.904], [10.327, 5.336, 8.114]]}}, "notes_on_the_results": {"why_null": "Values of hse06_gap_between_levels_at_gamma_ev that aren't known to be sound are left out. Values of youngs_modulus_gpa, bulk_modulus_gpa and shear_modulus_gpa that aren't known to be sound are left out."}, "run_times": ["melt and quench on a learned NEP in LAMMPS, and an anneal on PET-MAD-S 1.6, 6 runs (98 to 102 atoms): 1,087 to 1,625 s each on 4 vCPUs (AMD EPYC).", "r²SCAN+rVV10 relaxation in our DFT code, 5 runs (98 to 102 atoms): 76 to 201 s each on 8 vCPUs (AMD EPYC, Intel Xeon).", "r²SCAN optical spectrum and HSE06 levels in our DFT code, 5 runs (98 to 102 atoms): 113 to 176 s each on 16 vCPUs (AMD EPYC, Intel Xeon)."]}